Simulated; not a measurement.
{"formula": "MgWO4", "space_group": "P2/c", "property": "how the gap and the moments change with volume and pressure", "method": {"name": "a calculation under pressure, starting from the crystal as relaxed in LAK", "program": "VASP 6.6.1", "run_in": "LAK", "as_run": ["VASP calculated the response to pressure, in LAK."], "in_general": "The crystal is held at 2% less and more volume, or 1% if its gap is narrow, with its shape and atoms relaxed, in the ground state's own method and magnetic order. The gap is that method's own, and not a hybrid's. No slope counts where the two sides differ widely, as when another band edge or spin state takes over. Our DFT code or VASP gives each cell's forces, stress, moments and levels. Our DFT code relaxes the atoms, and our own scripts do so for VASP, whose stress they correct for its cutoff. They also choose the cells and take differences."}, "structure": {"cell": {"a": 4.685, "b": 5.712, "c": 4.939, "beta": 90.44}, "sites": [["Mg", "2e", 0, 0.1713, 0.25], ["W", "2f", 0.5, 0.6848, 0.25], ["O", "4g", 0.2423, 0.1221, 0.5986], ["O", "4g", 0.2834, 0.3914, 0.0627]], "relaxed_in": "LAK", "starting_structure": "a measured one from the Crystallography Open Database"}, "values": {"gap's_slope_with_the_logarithm_of_the_volume_in_eV": -1.33, "gap's_slope_with_pressure_in_meV_per_GPa": 8.8, "least_direct_gap's_slope_with_the_logarithm_of_the_volume_in_eV": -1.57, "growth_of_the_moments_for_1%_more_volume_in_%": null, "bulk_modulus_under_hydrostatic_pressure_in_GPa": 151}, "notes_on_the_results": {"notes": ["VASP calculated the response to pressure, in LAK.", "Under pressure: with 2% less and more volume (steps of 0.02 in ln V), and the shape and atoms relaxed, the pressure changes by +3.19 and −2.86 GPa, which is a bulk modulus of 151 GPa. Each 1% of volume changes a by 0.36%, b by 0.39% and c by 0.26%.", "The LAK gap changes by +28 meV when squeezed and by −25 meV when stretched, so dE/d ln V is −1.33 eV and dE/dP is 8.8 meV per GPa.", "The least direct gap changes by +33 meV when squeezed and by −30 meV when stretched, so its dE/d ln V is −1.57 eV and its dE/dP is 10.4 meV per GPa."]}, "run_times": {"this_calculation": ["The learned potential PET-OMat, finite-difference Hessian to precondition DFT's relaxation, 7 runs (12 atoms): 9 to 10 s each on 4 vCPUs (AMD EPYC), summing to 69 s.", "VASP, LAK relaxation in a fixed cell, 7 runs (12 atoms, 300 k-points): from 3.3 min (2 steps) to 7.8 min (4 steps) on 16 vCPUs, summing to 35 min.", "VASP, LAK single point with band energies, 3 runs (12 atoms, 72 k-points): from 2.4 min to 3.2 min (both of those: bands at 97 k-points) on 16 vCPUs, summing to 8.4 min.", "Together these used 12 vCPU-hours."]}}